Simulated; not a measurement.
{"formula": "SrAlSiH", "space_group": "P3m1", "property": "spin–orbit splittings at the band edges", "method": {"name": "r²SCAN with spin–orbit coupling", "program": "dft", "known_error": "In our tests on 11 semiconductors with no atom heavier than tellurium, r²SCAN's split-off energies were typically 5% under the measured ones (in Carrier and Wei, arXiv:cond-mat/0403409), while its gaps are usually too narrow, and its spin splittings have had only one test against measurement (Sakano et al., arXiv:1205.3005)."}, "notes": ["The bands, and so the gap, were made self-consistent with spin–orbit coupling, with no atom moved.", "Coordinates of k are in the reciprocal axes of the conventional cell."], "structure": {"cell": {"a": 4.217, "c": 4.973}, "sites": [["Sr", "1a", 0, 0, 0], ["Al", "1b", "1/3", "2/3", 0.459], ["Si", "1c", "2/3", "1/3", 0.5534], ["H", "1b", "1/3", "2/3", 0.1099]], "relaxed_in": "r²SCAN", "starting_structure": "a calculated one from the Materials Project"}, "values": {"r²SCAN_gap_without_the_coupling_eV": 0.9, "r²SCAN_gap_with_the_coupling_eV": 0.89, "valence_top_at": "near k = (0.01, 0.01, 0.5)", "conduction_bottom_at": "near k = (0.48, 0, 0.06)", "valence_spin_splitting_meV": 8, "valence_spin_splitting_coefficient_α_eV_Å": 0.15, "conduction_spin_splitting_meV": 3, "conduction_spin_splitting_coefficient_α_eV_Å": 0.08}, "measured": ["Measured: band gap 0.63 eV (powder, optical absorption).", "Measured: optical gap 0.63 eV (at an unstated temperature, by optical absorption)."], "ground_state": {"method": "r²SCAN", "program": "dft", "energy_above_hull_meV_per_atom": 0, "magnetic_order": "none"}, "notes_on_the_results": {"notes": ["Without the coupling, the valence edge at A has three levels within 184 meV. With it, the second pair of levels there lies 173 meV lower than the first, and the third 198 meV lower. The closest fit to one threefold level has a split-off energy of 36 meV. That doesn't count as a value, since unrelated levels can fit so small an energy by chance.", "Without the coupling, the conduction edge isn't a threefold level that lies clear of the other bands, so it gets no split-off energy.", "Spins at the valence edge: the band's two branches lie 8.5 meV apart. The edge lies 0.041 Å⁻¹ from A, where time reversal makes them meet, and 6.4 meV higher than the band there. Near A they part by 2αk, with a linear coefficient α of 0.15 eV Å across [0 0 1] and next to nothing along it. The spins circle round the point at right angles to k, in Rashba's pattern. Their component along any one axis makes up at most 50% of their squared length, with each direction of k weighted by its splitting squared. By the same measure, Rashba's pattern makes up 100%.", "Spins at the conduction edge: the band's two branches lie 3.2 meV apart. The edge lies 0.087 Å⁻¹ from M, where time reversal makes them meet, and under 1 meV lower than the band there. Near M they part by 2αk, with a linear coefficient α of 0.08 eV Å along [0 1 0] and next to nothing across it. The spins keep mostly to one axis, roughly along [2 1 −1]. Their component along it makes up 93% of their squared length, with each direction of k weighted by its splitting squared. By the same measure, Rashba's pattern makes up 65%. The points that are equivalent to it, or nearly, have other axes, and over them all the share is 42%.", "The remaining notes are on the crystal's structure and ground state.", "At its size, the gap in r²SCAN is typically 20 to 40% too narrow, by our tests, and can be under half the real one."]}, "run_times": {"this_property": ["r²SCAN+SOC single point with band energies (4 atoms, 243 k-points, with a search for the band edges over many further k-points): 6 s on 16 vCPUs (AMD EPYC)."]}}